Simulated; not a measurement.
{"formula": "Hf2ON2", "space_group": "C2/c", "property": "relaxed structure and formation energy", "method": {"name": "r²SCAN", "program": "dft", "known_error": "On compounds other than oxides and halides in our tests, it missed measured formation enthalpies by 0.06 eV per atom and volumes by 1.6% on average. Its competing phases and elements may have used any of our builds. Put on one zero, their energies agreed within 0.13 meV per atom in nine of ten, but about one magnetic run in fifty ended in another state."}, "notes": ["A learned potential took the relaxation's first steps, and DFT finished it. No distortion of lower symmetry was looked for, except any that an order of spins or orbitals brings, so the crystal may be unstable against one.", "The values with spin–orbit coupling rest on a further run, with no atom moved. All the others leave it out.", "The hull is built from a list of measured and predicted phases of these elements, in the same method. Most of those were relaxed by a learned potential and then loosely by DFT, which in a few left the potential's cell as it was.", "In our tests the cohesive energies of 22 transition metals missed by 0.4 eV per atom on average, and a compound carries its elements' errors in proportion.", "A label such as Hf1 counts that element's sites, in the structure's order.", "The formation energy is relative to hcp Hf, O₂ molecules and N₂ molecules.", "The gap in r²SCAN is typically 20 to 30% too narrow, by our tests."], "structure": {"cell": {"a": 9.471, "b": 5.442, "c": 14.57, "beta": 90.12}, "sites": [["Hf", "8f", 0.0016, 0.0052, 0.1427], ["Hf", "8f", 0.1761, 0.4987, 0.4759], ["Hf", "8f", 0.1772, 0.4952, 0.6902], ["O", "4e", 0, 0.6942, 0.25], ["O", "8f", 0.0109, 0.3484, 0.0821], ["N", "8f", 0.1478, 0.1492, 0.2485], ["N", "8f", 0.1613, 0.2031, 0.5821], ["N", "8f", 0.1867, 0.151, 0.9151]], "relaxed_in": "r²SCAN", "before_relaxation": {"source": "a calculated one from the Materials Project", "space_group": "C2/c", "cell": {"a": 9.503, "b": 5.461, "c": 14.612, "beta": 90.07}, "sites": [["Hf", "8f", 0.0018, 0.002, 0.1429], ["Hf", "8f", 0.1761, 0.4978, 0.476], ["Hf", "8f", 0.1774, 0.4996, 0.6901], ["O", "4e", 0, 0.6887, 0.25], ["O", "8f", 0.0106, 0.3451, 0.082], ["N", "8f", 0.1476, 0.144, 0.2481], ["N", "8f", 0.162, 0.206, 0.5823], ["N", "8f", 0.1867, 0.1522, 0.9154]]}}, "values": {"formation_energy_eV_per_atom": -2.395, "energy_above_hull_meV_per_atom": 76, "cohesive_energy_eV_per_atom": 7.42, "band_gap_eV": 2.61, "gap_is_direct": false, "least_direct_gap_eV": 2.75, "density_g_per_cm3": 10.64, "volume_Å3_per_atom": 12.52, "magnetic_order": "none", "formation_energy_with_spin_orbit_eV_per_atom": -2.391, "band_gap_with_spin_orbit_eV": 2.61, "least_direct_gap_with_spin_orbit_eV": 2.74, "dimensions_of_bonding": 3, "is_polar": false, "nearest_neighbours_Å": {"Hf–N": 2.04, "Hf–O": 2.07}, "neighbours": {"Hf1": "2 O at 2.07 and 2.30 Å and 4 N at 2.09 to 2.27 Å [HfO₂N₄ octahedron, uneven bonds, angles 77 to 106°]", "Hf2 and Hf3": "4 N at 2.04 to 2.24 Å and 2 O at 2.13 to 2.38 Å [HfN₄O₂ octahedron, uneven bonds, angles 75 to 106°]", "O1 and O2": "4 Hf at 2.07 to 2.38 Å", "N1, N2 and N3": "4 Hf at 2.04 to 2.27 Å"}, "shortest_distances_of_other_pairs_Å": {"Hf–Hf": 3.12}, "lowest_mixture_of_other_formulas": [{"formula": "Hf3O3N2", "space_group": "Cmc2_1", "share_of_atoms": 0.533, "formation_energy_eV_per_atom": -2.988, "structure_is_from": "our own calculations"}, {"formula": "Hf3N4", "space_group": "Pnma", "share_of_atoms": 0.467, "formation_energy_eV_per_atom": -1.873, "structure_is_from": "the Materials Project"}], "energy_above_that_mixture_meV_per_atom": 73}, "notes_on_the_results": {"notes": ["Through its 2 O and 4 N, each Hf shares a face with 1 Hf, edges with 3 Hf, and corners with 9 Hf (Hf–N/O–Hf 115 to 137°).", "The crystal lies 76 meV per atom above another structure of this formula, one from the Materials Project in space group P1. That structure has a formation energy of −2.470 eV per atom and 12.7 Å³ per atom, and is listed with 40 atoms in its primitive cell. On its own mesh of k-points, that structure's gap is 2.4 eV in r²SCAN.", "No moments survive from a start with parallel spins.", "The band gap is indirect, from a point near k = (0, 0.39, 0) to a point near k = (0, 0.65, 0). At their nearest, the two edges' k-points lie 0.30 Å⁻¹ apart. The least direct gap lies at a point near k = (0, 0.54, 0). Here k is in the reciprocal axes of the conventional cell."]}, "run_times": {"relaxation_and_ground_state": ["The learned potential PET-MAD, first guess at the structure, which DFT may not use (30 atoms): 14 s on 4 vCPUs (AMD EPYC).", "r²SCAN single point, 2 runs (30 atoms): 16 s (120 k-points) and 26 s (30 k-points, spin-polarised) on 16 vCPUs (Intel Xeon).", "r²SCAN single point (30 atoms, 24 k-points): 21 s on 4 vCPUs (Intel Xeon).", "r²SCAN relaxation (30 atoms, 30 k-points, 6 steps): 24 s on 16 vCPUs (Intel Xeon).", "r²SCAN single point with band energies, 3 runs (30 atoms, 30 k-points): from 14 s (bands at 19 k-points) to 46 s (bands at 65 k-points) on 16 vCPUs (Intel Xeon), summing to 74 s.", "r²SCAN+SOC single point with band energies (30 atoms, 24 k-points, bands at 15 k-points): 1.8 min on 16 vCPUs (Intel Xeon).", "Together these used 68 vCPU-minutes."]}}